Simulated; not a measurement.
{"formula": "Tl3ScCr2Se6", "space_group": "C2/m", "property": "orbital make-up of the electronic states", "method": {"name": "r²SCAN, with Löwdin's projections of the states", "program": "our DFT code", "known_error": "In our tests on 61 crystals, our DFT code and VASP agreed within 0.05 eV on a centre and 1 point on a share nine times in ten, but another choice of orbitals often changes a share by 10 to 60% of itself, and typically moves a centre by 0.1 eV, or by 0.3 for an early metal's d and 0.7 for a metal's p."}, "notes": ["Our DFT code projects the states on free atoms' orbitals, made orthogonal by Löwdin's method, and our own script averages over energy, so counts and shares are approximate.", "A shell's centre is the mean energy of the middle 80% of its filled states, over all its element's atoms, and its marks are the means around their 10% and 90% points. Its count includes its share of the bonds, so a formally empty shell has one too.", "Energies are from the Fermi level, and states are counted down to −17 eV. A shell may have gaps between its marks, so its centre is a mean and needn't be a level. Weight in a distant band can pull a mark far out, and the centre too.", "Densities of states are of both spins, and are converged to about 5%, except beside narrow peaks and in dips. Those at the Fermi level are averaged over about 0.1 eV, so beside a steep edge they take in its tail.", "The rest of the states lies in shells that aren't named, such as most elements' outer s, or in no orbital, as between the atoms. Most metals' empty p shells aren't projected on, so their neighbours' counts and shares take in part of that weight.", "The d shell of Sc is wide enough to take in part of the neighbours' states, so its weight in the filled states and at the Fermi level can be too high.", "These states are calculated without spin–orbit coupling, which would split Se 4p and Tl 6p.", "The remaining notes are on the crystal's structure and ground state.", "Without a U, r²SCAN can turn an insulating sulfide or selenide with moments into a metal, as r²SCAN did GaV₄S₈ in our tests, though most such metals had no gap in HSE06 either.", "r²SCAN can give a metal moments that are too large, or that the real one lacks, and can choose the wrong order."], "caution": "The crystal's structure or ground state is in some doubt; see the notes after the results.", "values": {"filled_shells": {"Tl 6s": {"electrons_per_atom": 1.8, "centre_eV": -5.56, "lower_mark_eV": -7.3, "upper_mark_eV": -2.0}, "Tl 6p": {"electrons_per_atom": 1.0, "centre_eV": null, "lower_mark_eV": null, "upper_mark_eV": -2.1}, "Sc 3d": {"electrons_per_atom": 1.6, "centre_eV": null, "lower_mark_eV": null, "upper_mark_eV": -1.7}, "Cr 3d": {"electrons_per_atom": 4.7, "centre_eV": -2.68, "lower_mark_eV": -4.7, "upper_mark_eV": -1.5}, "Se 4p": {"electrons_per_atom": 4.7, "centre_eV": -3.1, "lower_mark_eV": -5.2, "upper_mark_eV": -1.4}}, "states_at_the_fermi_level_per_eV_per_atom": 0.039, "mean_states_per_eV_per_atom_in_ranges_from_the_fermi_level": {"−1.5 to 0 eV": 0.24, "−0.3 to 0 eV": 0.031, "0 to 0.3 eV": 0.13, "0 to 1.5 eV": 0.39}, "shares_at_the_fermi_level_percent": {"Se 4p": 33, "Cr 3d": 30, "Tl 6p": 22, "Tl 6s": 6, "Sc 3d": 2, "the rest": 8}, "states_at_the_fermi_level_per_eV_per_atom_of_its_element": {"Tl 6s": 0.009, "Tl 6p": 0.034, "Sc 3d": 0.008, "Cr 3d": 0.07, "Se 4p": 0.026}}, "structure": {"cell": {"a": 6.661, "b": 11.521, "c": 7.957, "beta": 106.16}, "sites": [["Tl", "2a", 0, 0, 0], ["Tl", "4g", 0, 0.3395, 0], ["Sc", "2d", 0, 0.5, 0.5], ["Cr", "4h", 0, 0.1667, 0.5], ["Se", "4i", 0.2124, 0, 0.6812], ["Se", "8j", 0.2362, 0.326, 0.6868]], "relaxed_in": "r²SCAN", "starting_structure": "a calculated one from the Alexandria database"}, "ground_state": {"method": "r²SCAN", "program": "our DFT code", "energy_above_hull_meV_per_atom": 23, "magnetic_order": "ferromagnetic", "kind_of_order_is_decided_in_this_method": false}, "notes_on_the_results": {"notes": ["Part of Tl 6p lies far down, among the s bands, which pull its lower mark down to −13.4 eV, and can pull its centre too, which comes out at −5.73 eV, so neither is given as a value.", "Part of Sc 3d lies far down, among the s bands, which pull its lower mark down to −9.5 eV, and can pull its centre too, which comes out at −3.14 eV, so neither is given as a value.", "Within 1.5 eV of the Fermi level the density of states, per eV and atom and averaged over about 0.1 eV, is highest (0.74) at the lower end of that range. Within 1.5 eV of the Fermi level it is lowest (0.027) at −0.10 eV.", "The remaining notes are on the crystal's structure and ground state.", "The magnetic order is undecided, since the lowest states are too close to rank with confidence."]}, "run_times": {"this_property": ["Our DFT code, r²SCAN single point with density of states (12 atoms, 245 k-points, 1,296-point k-mesh for the density of states, spin-polarised): 4.6 min on 16 vCPUs (Intel Xeon)."]}}